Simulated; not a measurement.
{"formula": "Ta2NiSe5", "space_group": "Cmcm", "property": "surface energy and work function", "of": {"face": "(0 1 0)", "termination": "2 Se, with 2 Se at 0.82 Å and Se at 1.17 Å beneath it as cut"}, "method": {"name": "r²SCAN+rVV10 on a slab", "program": "dft", "known_error": "In our r²SCAN tests, work functions were 0.2 eV too low on average and up to 0.7 (37 faces of 16 crystals), and five elements' mean surface energies within 21% of measurement; compounds' are untested."}, "notes": ["The surface stress is rough: in our test on one face of a metal, it went from 0.8 to 1.9 N/m with the mesh and the thickness.", "Layers, chains or molecules can stay where the learned potential left them, with forces under the limit, so the outer atoms' moves are unsure.", "The cut breaks no bond between nearest neighbours.", "The slab is bare and stoichiometric. A learned potential (PET-OMat) chose its cut and starting positions, from which r²SCAN+rVV10 relaxed it. A reconstruction may have been missed, and no other thickness was tried.", "The values leave out spin–orbit coupling."], "caution": "The crystal's structure or ground state is in some doubt; see the notes after the results.", "values": {"surface_energy_J_per_m2": 0.17, "cleavage_energy_meV_per_A2": 21.4, "work_function_eV": 5.11, "tensile_surface_stress_averaged_over_directions_N_per_m": 0.1, "outer_atoms_move_out_from_slab_middle_A": {"Se": 0.02}}, "structure": {"cell": {"a": 3.497, "b": 12.941, "c": 15.649}, "sites": [["Ni", "4c", 0, 0.2035, 0.25], ["Ta", "8f", 0, 0.2777, 0.611], ["Se", "4c", 0, 0.8265, 0.25], ["Se", "8f", 0, 0.0834, 0.1393], ["Se", "8f", 0, 0.3532, 0.0487]], "relaxed_in": "r²SCAN+rVV10", "starting_structure": "a calculated one from the Materials Project", "slab": {"atoms": 32, "thickness_A": 12.9, "surface_cell": {"a": 3.5, "b": 15.65, "gamma": 90.0}}}, "ground_state": {"method": "r²SCAN+rVV10", "program": "dft", "energy_above_hull_meV_per_atom": 0, "magnetic_order": "none"}, "notes_on_the_results": {"notes": ["The remaining notes are on the crystal's structure and ground state.", "The ground state's bands, in r²SCAN+rVV10, touch or overlap only slightly, and that functional can close a real gap."]}, "run_times": {"this_property": ["The learned potential PET-OMat, first guess at the structure, which DFT may not use (16 atoms): 16 s on 4 vCPUs (AMD EPYC).", "The learned potential PET-OMat, screening and relaxations of candidate slabs, 3 runs (at most 112 atoms): from 65 s (1 face) to 6.1 min (14 faces) on 16 vCPUs (AMD EPYC), summing to 8.9 min.", "r²SCAN+rVV10 relaxation in a fixed cell, 3 runs (cell with vacuum): from 35 s (32 atoms, 33 k-points, 4 steps) to 5.2 min (64 atoms, 22 k-points, 8 steps) on 16 vCPUs (AMD EPYC), summing to 7.3 min.", "r²SCAN+rVV10 single point, 3 runs (cell with vacuum): from 46 s (32 atoms, 64 k-points) to 2.5 min (64 atoms, 32 k-points) on 16 vCPUs (AMD EPYC), summing to 4.3 min.", "r²SCAN+rVV10 single point (16 atoms, 704 k-points): 2.5 min on 4 vCPUs (AMD EPYC).", "r²SCAN+rVV10 single point (16 atoms, 704 k-points): 5 s on one H100 GPU.", "r²SCAN+rVV10 single point (16 atoms, 672 k-points): 87 s on 16 vCPUs (AMD EPYC).", "Together these used 6.0 vCPU-hours and 5 s of an H100.", "These runs were for 3 cuts of its faces together."]}}